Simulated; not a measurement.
{"material": "amorphous SiO₂/largely crystalline HfO₂ with an oxide layer of 75% Pb and 25% Cs", "family": "dipole layers between amorphous silica and largely crystalline hafnia", "design": {"dopant": "Cs", "codopant": "Pb", "share": 75}, "added_cations_1e14_per_cm2": {"Cs": 1.81, "Pb": 5.44}, "method": "Learned potentials made this structure. NEP89 quenched the two films, and PET-MAD relaxed them, and then, with every mass set to 25 u, melted the middle of the stack at 5000 K, held it at 3200 K for 4.5 ps, cooled it to 1400 K in 9 ps and then to 100 K, and relaxed it. r²SCAN at 500 eV (PAW, Γ point, dipole correction) then relaxed it for up to 12 steps, towards 0.12 eV/Å. Atoms tagged 0 stayed where the potentials put them, and those tagged 2 moved as one body. The undoped stacks' and crystalline oxides' values were calculated beforehand in the DFT code, with the same PAW files. A threshold shift is the vacuum step of a blank, which is the same stack with a layer of HfO₂, less this stack's.", "check_against_measurements": "This method missed its check: for six elements, differences between mean shifts were 0.32 V off, where 0.25 was allowed and predicting no change gives 0.44. That supports a large change's direction, and not its size. The other quantities are unchecked. No measured shift was compared for Cs. No measured shift was compared for Pb.", "limits": "There is no silicon channel, gate metal or fixed charge, and the layer was put at the interface by hand. The potentials have no explicit long-range electrostatics. PET-MAD's energies favour large dipoles more than r²SCAN's do, so it probably exaggerates differences between layers. The slab's free faces can set its gap. The melt's height is fixed by an assumed volume for each oxide, which the added thickness mostly repeats.", "note": "This is one small glass. Its step scatters from glass to glass by 0.6 to 1.2 V, depending on the layer, so only the mean of many is a prediction. A state's shares are as the DFT code divides it among the atoms, and another division would give other shares.", "zero_of_the_shifts": "The blank only adds HfO₂ to HfO₂, which should shift nothing, yet its vacuum step lies 0.26 ± 0.05 V from that of the stack with no layer, for an unknown cause. So the zero of these shifts is unsure by about that much, and those from the blank were mostly more negative than the measured ones.", "threshold_shift_of_all_cells_V": {"mean": -1.32, "standard_error": 0.08, "cells": 127, "mean_from_the_stack_with_no_layer": -1.052}, "r2SCAN": {"vacuum_step_hafnia_less_silica_eV": 0.348, "slab_gap_eV": 3.159, "highest_filled_state_shares": {"O": 0.95, "Si": 0.0, "Hf": 0.05, "Pb": 0.0, "Cs": 0.0}, "lowest_empty_state_shares": {"O": 0.42, "Si": 0.01, "Hf": 0.07, "Pb": 0.49, "Cs": 0.01}, "threshold_shift_V": -1.145, "largest_force_left_eV_per_angstrom": 0.131, "dopants": {"Cs": {"effective_coordination_number": 9.53, "oxygen_bond_angstrom": 3.326, "share_of_its_oxygens_on_Si": 0.52, "share_of_its_oxygens_on_Hf": 0.62}, "Pb": {"effective_coordination_number": 3.59, "oxygen_bond_angstrom": 2.36, "share_of_its_oxygens_on_Si": 0.29, "share_of_its_oxygens_on_Hf": 0.88}}, "Si_O_Si_bridges": 43, "oxygens_on_one_Si": 10, "O_O_bonds": 0}, "structure_from_the_learned_potentials": {"cell_angstrom": [10.5, 10.5, 30.0], "elements": "O Si O O Si O O O Si O O O Si Si O O Si O O Si Si Si O O O O O O O Si Si O O Si O Si Si O Si O O O O O O O Si O O Si O Si O Si O Si O O O Si O O O Si O O Si Si O O O O O O Hf O O Hf O Hf O Hf O O Hf O O O O O O Hf O O Hf Hf O O Hf O Hf O O O O O O Hf Hf Hf O Hf O Hf Hf O Hf O O O O Hf O O O Hf Hf O O Hf O O O Hf O O Hf O O O Hf O O O Pb Pb Pb Cs Cs O O Pb O O O Pb O O Pb", "tags": "111010011110011110000000011011011100110100001000111110100110100100001011222122221211212122112121111122112111112221121122112212211222121112221221111111111111111", "positions_angstrom": [[6.211, 6.571, 16.128], [6.127, 0.817, 12.06], [5.926, 6.108, 9.341], [5.727, 4.44, 7.492], [0.576, 6.783, 12.348], [9.86, 3.636, 6.093], [4.069, 10.345, 7.831], [4.284, 7.967, 10.262], [8.452, 7.975, 11.806], [6.864, 3.77, 9.814], [4.794, 8.166, 12.94], [3.89, 1.062, 5.489], [5.192, 7.603, 6.277], [3.336, 1.161, 11.585], [1.226, 4.256, 10.223], [3.209, 5.767, 9.321], [1.593, 5.77, 9.532], [2.062, 2.992, 5.841], [9.553, 6.292, 6.251], [6.739, 4.906, 8.65], [4.602, 10.347, 6.286], [10.162, 10.208, 6.719], [0.714, 2.523, 8.029], [4.682, 3.587, 5.405], [3.867, 2.398, 7.747], [4.77, 1.729, 12.1], [1.52, 3.377, 14.937], [0.279, 1.008, 5.921], [8.692, 2.019, 9.118], [8.399, 8.56, 9.526], [3.622, 2.554, 6.128], [7.751, 8.348, 13.171], [2.296, 2.306, 12.051], [4.477, 8.93, 11.558], [6.201, 0.14, 6.454], [4.479, 6.776, 9.12], [5.629, 5.234, 16.869], [0.39, 1.742, 10.523], [4.22, 1.172, 8.773], [3.206, 1.179, 9.973], [7.399, 4.626, 5.517], [4.439, 8.884, 5.579], [8.222, 4.952, 7.964], [5.248, 6.187, 5.482], [5.824, 1.442, 9.182], [1.017, 6.368, 7.958], [5.783, 4.693, 5.9], [9.318, 7.638, 8.586], [0.873, 5.537, 13.378], [0.349, 4.103, 14.044], [1.195, 6.709, 10.812], [1.009, 3.026, 11.323], [6.497, 0.466, 13.589], [8.778, 4.847, 6.417], [5.767, 9.932, 11.267], [7.301, 9.563, 6.956], [8.658, 9.953, 6.178], [9.516, 4.133, 15.019], [1.01, 8.151, 13.076], [10.303, 7.266, 7.342], [7.295, 1.648, 11.316], [10.142, 0.188, 8.273], [4.367, 7.405, 7.647], [7.199, 2.17, 9.761], [7.586, 9.566, 8.559], [0.325, 8.695, 6.688], [10.347, 1.604, 9.04], [0.586, 2.57, 6.413], [0.033, 3.333, 12.596], [6.732, 8.081, 6.554], [7.506, 7.582, 10.521], [9.446, 6.733, 12.139], [8.82, 9.492, 22.581], [5.321, 6.769, 22.78], [1.822, 8.243, 24.166], [1.173, 6.146, 16.159], [3.563, 1.847, 24.59], [0.068, 0.406, 23.06], [5.314, 4.239, 22.584], [0.068, 5.655, 23.067], [9.902, 1.274, 16.198], [5.323, 8.242, 24.17], [10.308, 0.224, 20.867], [3.823, 3.324, 19.888], [7.069, 0.405, 23.067], [7.067, 5.635, 20.926], [7.067, 1.844, 24.595], [7.494, 9.799, 18.606], [0.071, 9.538, 24.533], [1.819, 6.768, 22.778], [8.932, 2.178, 18.918], [8.782, 9.463, 20.246], [1.818, 1.519, 22.774], [9.022, 7.539, 19.895], [8.815, 2.991, 24.171], [8.86, 5.587, 20.034], [3.679, 0.305, 20.676], [3.594, 5.601, 20.98], [8.748, 10.196, 16.882], [9.191, 9.168, 10.868], [1.815, 2.99, 24.167], [7.074, 9.538, 24.543], [6.502, 3.026, 20.004], [9.958, 9.004, 15.738], [3.57, 7.099, 24.59], [4.089, 4.995, 16.348], [9.92, 9.927, 18.548], [5.369, 4.613, 20.306], [2.026, 4.37, 20.435], [1.47, 1.609, 16.216], [0.067, 1.844, 24.591], [3.569, 5.655, 23.065], [8.82, 6.769, 22.779], [3.343, 1.578, 19.114], [0.183, 1.288, 19.206], [8.818, 1.522, 22.778], [6.973, 1.4, 19.101], [0.484, 3.16, 17.412], [3.573, 9.541, 24.541], [0.072, 7.096, 24.594], [7.249, 9.206, 15.929], [6.17, 9.113, 14.236], [5.326, 9.489, 22.585], [5.319, 1.518, 22.781], [7.517, 1.53, 17.004], [8.822, 8.242, 24.168], [7.068, 5.654, 23.068], [0.166, 5.334, 20.859], [8.867, 4.878, 18.176], [3.568, 0.405, 23.064], [7.058, 4.287, 24.544], [1.825, 9.49, 22.58], [7.105, 0.17, 20.858], [5.315, 2.993, 24.169], [1.792, 0.125, 14.92], [5.558, 5.452, 18.494], [2.175, 4.594, 16.855], [8.809, 4.241, 22.586], [7.072, 7.095, 24.595], [1.815, 4.24, 22.584], [8.957, 3.201, 16.981], [0.06, 4.287, 24.541], [3.564, 4.29, 24.542], [4.627, 9.307, 15.485], [10.372, 10.084, 13.787], [5.361, 2.001, 16.087], [9.572, 6.702, 16.087], [1.704, 8.079, 19.79], [6.928, 4.828, 13.118], [5.133, 1.049, 18.301], [1.528, 2.428, 20.076], [5.635, 8.364, 17.305], [3.26, 10.049, 11.906], [1.767, 0.62, 18.072], [6.602, 3.943, 16.491], [5.198, 9.227, 20.446], [3.096, 2.547, 17.085], [2.027, 5.232, 18.684], [2.542, 8.388, 14.992]]}, "structure_after_r2SCAN": {"cell_angstrom": [10.5, 10.5, 30.0], "elements": "O Si O O Si O O O Si O O O Si Si O O Si O O Si Si Si O O O O O O O Si Si O O Si O Si Si O Si O O O O O O O Si O O Si O Si O Si O Si O O O Si O O O Si O O Si Si O O O O O O Hf O O Hf O Hf O Hf O O Hf O O O O O O Hf O O Hf Hf O O Hf O Hf O O O O O O Hf Hf Hf O Hf O Hf Hf O Hf O O O O Hf O O O Hf Hf O O Hf O O O Hf O O Hf O O O Hf O O O Pb Pb Pb Cs Cs O O Pb O O O Pb O O Pb", "tags": "111010011110011110000000011011011100110100001000111110100110100100001011222122221211212122112121111122112111112221121122112212211222121112221221111111111111111", "positions_angstrom": [[6.601, 7.052, 15.439], [6.163, 0.745, 12.055], [5.954, 6.136, 9.32], [5.727, 4.44, 7.492], [0.775, 7.03, 12.102], [9.86, 3.636, 6.093], [4.069, 10.345, 7.831], [4.28, 7.918, 10.309], [8.586, 8.042, 11.78], [6.868, 3.764, 9.804], [4.829, 8.297, 12.99], [3.89, 1.062, 5.489], [5.192, 7.603, 6.277], [3.388, 1.2, 11.586], [1.255, 4.338, 10.12], [3.262, 5.717, 9.245], [1.65, 5.817, 9.439], [2.062, 2.992, 5.841], [9.553, 6.292, 6.251], [6.739, 4.906, 8.65], [4.602, 10.347, 6.286], [10.162, 10.208, 6.719], [0.714, 2.523, 8.029], [4.682, 3.587, 5.405], [3.867, 2.398, 7.747], [4.833, 1.717, 12.091], [1.845, 3.828, 14.574], [0.279, 1.008, 5.921], [8.696, 2.022, 9.106], [8.419, 8.582, 9.52], [3.622, 2.554, 6.128], [7.932, 8.337, 13.167], [2.371, 2.41, 11.96], [4.504, 8.962, 11.554], [6.201, 0.14, 6.454], [4.479, 6.776, 9.12], [5.87, 5.791, 16.221], [0.427, 1.793, 10.5], [4.22, 1.172, 8.773], [3.22, 1.194, 9.971], [7.399, 4.626, 5.517], [4.439, 8.884, 5.579], [8.222, 4.952, 7.964], [5.248, 6.187, 5.482], [5.83, 1.456, 9.143], [1.017, 6.368, 7.958], [5.783, 4.693, 5.9], [9.318, 7.638, 8.586], [1.257, 5.734, 12.942], [0.618, 4.456, 13.724], [1.324, 6.933, 10.563], [1.09, 3.11, 11.211], [6.521, 0.302, 13.536], [8.778, 4.847, 6.417], [5.758, 9.942, 11.14], [7.301, 9.563, 6.956], [8.658, 9.953, 6.178], [9.825, 4.657, 14.694], [1.12, 8.376, 12.879], [10.303, 7.266, 7.342], [7.312, 1.611, 11.294], [10.142, 0.188, 8.273], [4.367, 7.405, 7.647], [7.198, 2.155, 9.757], [7.586, 9.566, 8.559], [0.325, 8.695, 6.688], [10.347, 1.604, 9.04], [0.586, 2.57, 6.413], [0.128, 3.517, 12.451], [6.732, 8.081, 6.554], [7.576, 7.605, 10.548], [9.647, 6.83, 11.991], [9.263, 10.353, 22.052], [5.763, 7.63, 22.251], [2.264, 9.105, 23.637], [1.471, 6.692, 15.597], [4.005, 2.709, 24.061], [0.51, 1.268, 22.531], [5.756, 5.101, 22.054], [0.51, 6.517, 22.538], [10.368, 1.865, 15.735], [5.765, 9.104, 23.641], [10.763, 1.03, 20.392], [4.248, 4.135, 19.402], [7.511, 1.266, 22.538], [7.469, 6.487, 20.358], [7.509, 2.706, 24.066], [7.937, 10.562, 18.204], [0.513, 10.4, 24.004], [2.261, 7.63, 22.249], [9.334, 2.894, 18.506], [9.233, 10.248, 19.813], [2.26, 2.381, 22.245], [9.432, 8.319, 19.368], [9.257, 3.853, 23.642], [9.295, 6.37, 19.538], [4.082, 1.183, 20.252], [4.034, 6.444, 20.429], [9.171, 10.836, 16.473], [9.236, 9.249, 10.803], [2.258, 3.852, 23.638], [7.516, 10.4, 24.014], [6.92, 3.823, 19.498], [10.452, 9.588, 15.424], [4.013, 7.96, 24.061], [4.32, 5.762, 15.717], [10.362, 10.685, 18.108], [5.795, 5.405, 19.787], [2.465, 5.185, 19.928], [1.912, 2.102, 15.787], [0.51, 2.706, 24.062], [4.011, 6.517, 22.536], [9.262, 7.631, 22.25], [3.76, 2.389, 18.644], [0.631, 2.067, 18.732], [9.26, 2.383, 22.249], [7.396, 2.162, 18.659], [0.884, 3.744, 17.042], [4.015, 10.403, 24.012], [0.514, 7.958, 24.065], [7.764, 9.585, 15.711], [6.358, 8.92, 14.383], [5.768, 10.351, 22.056], [5.761, 2.379, 22.252], [7.96, 2.192, 16.544], [9.264, 9.104, 23.639], [7.51, 6.516, 22.539], [0.614, 6.18, 20.331], [9.24, 5.595, 17.69], [4.01, 1.267, 22.535], [7.501, 5.149, 24.015], [2.267, 10.352, 22.051], [7.533, 0.988, 20.383], [5.757, 3.854, 23.64], [2.293, 0.65, 14.514], [5.885, 6.083, 17.844], [2.5, 5.187, 16.369], [9.252, 5.103, 22.057], [7.515, 7.956, 24.066], [2.258, 5.101, 22.055], [9.401, 3.848, 16.593], [0.503, 5.148, 24.012], [4.006, 5.152, 24.012], [5.001, 9.271, 15.832], [10.864, 10.516, 13.421], [5.747, 2.388, 15.637], [9.864, 7.36, 15.465], [2.133, 8.868, 19.249], [7.164, 4.916, 12.8], [5.549, 1.748, 17.895], [1.96, 3.242, 19.582], [6.556, 8.552, 17.4], [3.276, 10.08, 11.868], [2.232, 1.288, 17.686], [6.727, 4.449, 15.878], [5.538, 10.115, 19.943], [3.518, 3.217, 16.614], [2.42, 5.967, 18.136], [2.903, 8.685, 14.849]]}, "run_times": ["melt and quench of 2 cells with the learned potential PET-MAD, 64 runs (159 atoms): 3,173 to 6,071 s each on 4 vCPUs (AMD EPYC).", "r²SCAN relaxation, 127 runs (159 atoms): 117 to 1,198 s each on 16 vCPUs (AMD EPYC, Intel Xeon).", "HSE06 single point, 4 runs (159 atoms): 474 to 796 s each on 16 vCPUs (AMD EPYC, Intel Xeon)."]}